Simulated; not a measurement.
{"formula": "K6TlBr8", "space_group": "P-31m", "property": "relaxed structure and formation energy", "method": {"name": "r²SCAN+rVV10", "program": "our DFT code"}, "notes": ["A learned potential took the relaxation's first steps, and DFT finished it. No distortion of lower symmetry was looked for, except any that an order of spins or orbitals brings, so the crystal may be unstable against one.", "The values with spin–orbit coupling rest on a further run, with no atom moved and the spins started along c. All the others leave it out. In our tests on six compounds, our DFT code and VASP differed by 0.01 eV per atom on average in the coupling's effect on the formation energy.", "The hull is built from a list of measured and predicted phases of these elements, in the same method. Most of those were relaxed by a learned potential and then loosely by DFT, which in a few left the potential's cell as it was.", "Without spin–orbit coupling, which lowers free atoms of Tl, Pb, Bi and Po, the cohesive energy is too high.", "A label such as Br1 counts that element's sites, in the structure's order.", "The formation energy is relative to bcc K, hcp Tl and solid Br₂.", "Our list of phases has no other structure of this formula, so none was compared.", "Its gap is called direct or indirect in the zone of the magnetic cell, which is twice as large as the crystal's primitive cell and folds its bands.", "r²SCAN+rVV10 can choose the wrong magnetic order, or give one to a crystal that really has none."], "caution": "Some of these results are doubtful; see the notes after them.", "structure": {"cell": {"a": 9.58, "c": 6.607}, "sites": [["K", "6k", 0.3758, 0, 0.2812], ["Tl", "1a", 0, 0, 0], ["Br", "2d", "1/3", "2/3", 0.5], ["Br", "6k", 0.2738, 0, 0.778]], "relaxed_in": "r²SCAN+rVV10", "before_relaxation": {"source": "a calculated one from the Alexandria database", "space_group": "P-31m", "cell": {"a": 9.723, "c": 6.965}, "sites": [["K", "6k", 0.3737, 0, 0.2844], ["Tl", "1a", 0, 0, 0], ["Br", "2d", "1/3", "2/3", 0.5], ["Br", "6k", 0.2753, 0, 0.7847]]}}, "values": {"formation_energy_eV_per_atom": -1.661, "energy_above_hull_meV_per_atom": 70, "cohesive_energy_eV_per_atom": 2.98, "band_gap_eV": 0.34, "gap_is_direct": false, "least_direct_gap_eV": 0.36, "density_g_per_cm3": 3.41, "volume_Å3_per_atom": 35.01, "magnetic_order": "antiferromagnetic", "kind_of_order_is_decided_in_this_method": true, "net_moment_μB_per_formula_unit": 0.0, "formation_energy_with_spin_orbit_eV_per_atom": -1.65, "band_gap_with_spin_orbit_eV": 0.33, "dimensions_of_bonding": 3, "is_polar": false, "nearest_neighbours_Å": {"Tl–Br": 3.01, "K–Br": 3.25}, "neighbours": {"K": "7 Br at 3.25 to 3.47 Å", "Tl": "6 Br at 3.01 Å [TlBr₆ octahedron, angles 82 to 98°]", "Br1": "6 K at 3.34 Å", "Br2": "1 Tl at 3.01 Å and 5 K at 3.25 to 3.47 Å"}, "shortest_distances_of_other_pairs_Å": {"K–K": 3.75}, "lowest_mixture_of_other_formulas": [{"formula": "KBr", "space_group": "Fm-3m", "share_of_atoms": 0.756, "formation_energy_eV_per_atom": -1.979, "structure_is_from": "the Materials Project"}, {"formula": "KTlBr4", "space_group": "Pnna", "share_of_atoms": 0.133, "formation_energy_eV_per_atom": -1.072, "structure_is_from": "the Materials Project"}, {"formula": "Tl2Br3", "space_group": "C2/c", "share_of_atoms": 0.111, "formation_energy_eV_per_atom": -0.826, "structure_is_from": "the Materials Project"}], "energy_above_that_mixture_meV_per_atom": 70}, "notes_on_the_results": {"notes": ["Spin–orbit coupling changes the gap by at most a third, and on average narrows the direct gaps by under a third of the least one, so the bands are taken not to be inverted by it.", "In r²SCAN+rVV10, a gap as narrow as this crystal's is often half the real one, or less.", "By the formula's charges, its Tl has a partly filled s shell, so in the real crystal those ions may split into two valences, and have no moments. In our tests the lowest forms of BaBiO₃, SrBiO₃ and BiO₂ had two Bi sites and no moments."], "on_the_method": {"known_error": "On compounds with a large volume per atom in our tests, it missed measured formation enthalpies by 0.06 eV per atom and volumes by 1.7% on average. Its competing phases and elements may have used any of our builds. Put on one zero, their energies agreed within 0.13 meV per atom in nine of ten, but about one magnetic run in fifty ended in another state."}}, "run_times": {"relaxation_and_ground_state": ["The learned potential PET-MAD, first guess at the structure, which DFT may not use (15 atoms): 10 s on 4 vCPUs (Intel Xeon).", "Our DFT code, r²SCAN+rVV10 single point, 3 runs (15 atoms): from 15 s (36 k-points, light settings) to 27 s (24 k-points, spin-polarised) on 4 vCPUs (Intel Xeon), summing to 67 s.", "Our DFT code, r²SCAN+rVV10 single point, 4 runs (spin-polarised, light settings): from 13 s (30 atoms, 18 k-points) to 41 s (30 atoms, 32 k-points) on 16 vCPUs (Intel Xeon), summing to 95 s.", "Our DFT code, r²SCAN+rVV10 relaxation, 3 runs (spin-polarised): from 20 s (15 atoms, 96 k-points, 2 steps) to 23 s (30 atoms, 48 k-points, 2 steps) on 16 vCPUs (Intel Xeon), summing to 64 s.", "Our DFT code, r²SCAN+rVV10 single point with band energies, 3 runs (30 atoms, spin-polarised): from 27 s (18 k-points, bands at 8 k-points) to 60 s (48 k-points, bands at 26 k-points) on 16 vCPUs (Intel Xeon), summing to 2.2 min.", "Our DFT code, r²SCAN+rVV10+SOC single point with band energies, 2 runs (30 atoms, 18 k-points): 39 s (with a search for the band edges over many further k-points) and 1.9 min (bands at 8 k-points) on 16 vCPUs.", "Together these used 2.1 vCPU-hours."]}}